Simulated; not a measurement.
{"material": "A free film of polar orthorhombic (Pca2₁) Hf0.5Zr0.5O2 with (001) faces, 2 layers of cations thick, at its crystal's own lattice, with 2 × (H2O taken up) on each face of the cell", "series": ["A free film of polar orthorhombic (Pca2₁) Hf0.5Zr0.5O2 with (001) faces, 2 layers of cations thick, at its crystal's own lattice, with both faces ended alike. What changes is the ending.", "A free film of polar orthorhombic (Pca2₁) Hf0.5Zr0.5O2 with (001) faces, at its crystal's own lattice, with 2 × (H2O taken up) on each face of the cell. What changes is the thickness.", "A free film of polar orthorhombic (Pca2₁) Hf0.5Zr0.5O2 with (001) faces, 2 layers of cations thick, at its crystal's own lattice, with 2 × (H2O taken up) on each face of the cell. What changes is what cancels the polarisation's bound charge.", "A free film of a compound in the phase polar orthorhombic (Pca2₁) with (001) faces, 2 layers of cations thick, at its crystal's own lattice, with 2 × (H2O taken up) on each face of the cell. What changes is the compound.", "A free film of Hf0.5Zr0.5O2 with faces that come from the fluorite cube's {100}, 2 layers of cations thick, at its crystal's own lattice, with 2 × (H2O taken up) on each face of the cell. What changes is the phase and its face."], "method": "Plane-wave PAW DFT in VASP 6.6.1, with static nuclei and a 600 eV cutoff, on a neutral periodic film of Zr2Hf2O12H8 with 14 Å of vacuum and a dipole correction. It was cut from the crystal's r²SCAN+rVV10 structure (indexed on a cell of 5.249, 5.038 and 5.061 Å at 90.0°, 90.0° and 90.0°), with a face of 5.038 × 5.249 Å at 90.0°. Hf and Zr fill alternate planes, which cross the film. Energies are on a 2×2 k-mesh that is shifted off Γ. Levels are on a 2×2 one with Γ, which can miss a band's edge, and so are HSE06's energies, as differences from r²SCAN+rVV10's. One-shot HSE06 is HSE06's energy and levels on r²SCAN+rVV10's orbitals, without self-consistency. There is no vibrational energy, substrate or electrode. The learned potential PET-MAD, with an electrostatic term of ours, relaxed 1086 arrangements of a face on 1 cut of the crystal, with the inside held, and then 51 whole films. It also relaxed 1 start made from the forms that like films take at another thickness or strain, in a smaller cell or in a like compound, or from its own with Hf and Zr exchanged. With steps from PET-MAD, r²SCAN+rVV10 relaxed 3 structures, and this is the lowest that keeps the phase. The others ended -0.41 and -0.41 eV from it. One that only DFT keeps may have little or no barrier against leaving its phase. No larger cell was searched, and no other phase unless this film or a like one fell into it. Every atom was free, with no symmetry. The other functionals' values are single points on that structure and on its crystal's. By our own marks, a film keeps its phase if at most a twentieth of its middle layers' bonds break, as few are new, and as vectors they lie within 0.35 Å of the crystal's on average. A bond that moves by over 1.2 Å counts as broken.", "known_errors": ["r²SCAN+rVV10's adsorption energies of water, with no vibrations, against 10 heats measured on oxides' powders: 39% off on average (our mark is 25%), and 10 are too large in size; the changes between them are 59% off (mark 50%), and 26 of 33 go the right way. This missed our marks.", "r²SCAN+rVV10's adsorption energies of water and ammonia, with no vibrations, against 6 from thermal desorption off single faces of TiO2 and MgO: 24% off on average (our mark is 25%), and 5 are too large in size; the changes between them are 40% off (mark 50%), and 6 of 6 go the right way. This met our marks.", "r²SCAN+rVV10's surface energies with water, against 7 measured on powders: 62% off on average (our mark is 25%), and 0 are too large in size; the changes between them are 92% off (mark 50%), and 13 of 17 go the right way. This missed our marks.", "The crystals' ionisation energies in HSE06, one-shot or self-consistent, against 9 from photoemission on oxides and GaN: 7% off on average (our mark is 10%), and 3 are too large in size; the changes between them are 71% off (mark 50%), and 24 of 27 go the right way. This missed our marks.", "A search with twice the effort, from another seed, found a lower form, by over 0.02 J/m², in 3 of 34 films with an ending or moved ions that keep their phase. The largest gain was 0.09 J/m², or 8% of their mean surface energy.", "The records give the forms so found, but a film with no such start may have missed as much.", "With hydrogen on the faces, the levels depend on which of several nearly tied arrangements is lowest. In 33 of our first 94 watered films with several forms, those within 0.1 eV of each other differed by over 0.5 eV in the vacuum's step, and by up to 1.9 eV, or 30% of an ionisation energy.", "In PBEsol, Quantum ESPRESSO's energies for each area differ from VASP's by 1.1% on average, in 82 of our bare films.", "On average over the 306 of our bare Hf0.5Zr0.5O2 films that had both, one-shot HSE06 differs from self-consistent HSE06 by 0.2% in the energy for each area, +0.05 eV (+0.6%) in the ionisation energy and +0.13 eV (+2.4%) in the gap."], "doubts": ["Some of these results are doubtful; see the notes after them."], "thickness_at_the_crystal's_density_nm": 0.51, "r²SCAN+rVV10_phase": "Of the 14 bonds that its middle has as cut, it has broken 0, and it has made 0 new. As vectors they lie 0.23 Å from the crystal's. The coordination there is 7.1. So it keeps its phase. It is only metastable, as another film that was found lies 0.41 eV a cell (103 meV per cation) lower in r²SCAN+rVV10, at the same lattice. Of the 14 bonds that that one's middle has as cut, it has broken 4, and it has made 2 new. As vectors they lie 0.78 Å from the crystal's. The coordination there is 6.7. So it has left its phase, as it was cut.", "energies": {"about": "The film's energy over that of its crystal and the gases, for the area of its two faces, so it's their mean. The cell takes up 4 H2O, as free molecules at 0 K.", "excess_energy_J_per_m2": {"r²SCAN+rVV10": -0.07, "r²SCAN": -0.097, "PBEsol": -0.14, "LDA": -0.471, "one-shot HSE06": 0.042, "HSE06": 0.037}, "the_compound's_usual_phase": "monoclinic (P2₁/c)", "the_film's_energy_over_that_phase's_crystal_and_the_gases_meV_per_cation": {"r²SCAN+rVV10": -18.4, "r²SCAN": -24.4, "PBEsol": -59.5, "LDA": -344.9, "one-shot HSE06": 101.7, "HSE06": 97.5}, "its_own_crystal's_part_of_that_meV_per_cation": {"r²SCAN+rVV10": 39.3, "r²SCAN": 55.3, "PBEsol": 55.8, "LDA": 43.9, "one-shot HSE06": 66.7, "HSE06": 67.1}, "coverage": "7.56 × (H2O taken up) per nm²", "energy_of_the_change_from_the_bare_film_eV": {"for": "each (H2O taken up)", "r²SCAN+rVV10": -1.405, "r²SCAN": -1.218, "PBEsol": -1.206, "LDA": -1.712, "one-shot HSE06": -0.963, "HSE06": -0.966, "methods_agree_on_the_sign": "yes"}}, "r²SCAN+rVV10_stress": {"about": "The film's stress beyond its crystal's, as the mean of its two faces. It's positive where a face would shrink, and x is along the cell's first axis.", "excess_stress_N_per_m": {"xx": -1.56, "yy": 0.87, "xy": 0.19}}, "r²SCAN+rVV10_polarisation": {"the_crystal's_bound_charge_by_formal_charges": "0.91 e on each face of the cell (55 μC/cm²), positive on the bottom", "cations'_mean_shift_against_the_anions_along_x_y_and_the_normal_A": {"in_the_crystal": [0.0, 0.0, -0.289], "in_the_film's_middle": [-0.035, 0.037, -0.082]}, "about_that_shift": "The film's is only rough, and can be about 0.1 Å off. It's taken from the anions that are bonded to its middle cations, so it weighs them unevenly and takes in the next layers too."}, "levels_eV": {"the_top's_vacuum_over_the_bottom's": {"r²SCAN+rVV10": 0.33, "r²SCAN": 0.33, "PBEsol": 0.26, "LDA": 0.26, "HSE06": 0.37}, "about_the_edges": "Against the vacuum beside each face. The film's own edges are its last filled and first empty levels, wherever in the film they lie. The crystal's edges are those of the bulk, placed by the mean potential at the middle layers' cations, so they leave out surface states and confinement.", "the_film's_own_edges": {"r²SCAN+rVV10": {"top": {"ionisation_energy": 5.78, "electron_affinity": 1.25}, "bottom": {"ionisation_energy": 5.46, "electron_affinity": 0.93}, "gap": 4.53}, "one-shot HSE06": {"top": {"ionisation_energy": 6.55, "electron_affinity": 1.01}, "bottom": {"ionisation_energy": 6.23, "electron_affinity": 0.69}, "gap": 5.54}, "HSE06": {"top": {"ionisation_energy": 6.53, "electron_affinity": 1.1}, "bottom": {"ionisation_energy": 6.16, "electron_affinity": 0.72}, "gap": 5.43}}, "the_crystal's_edges": {"r²SCAN+rVV10": {"top": {"ionisation_energy": 5.92, "electron_affinity": 1.34}, "bottom": {"ionisation_energy": 5.6, "electron_affinity": 1.02}, "gap": 4.58}, "one-shot HSE06": {"top": {"ionisation_energy": 6.68, "electron_affinity": 0.85}, "bottom": {"ionisation_energy": 6.35, "electron_affinity": 0.52}, "gap": 5.83}, "HSE06": {"top": {"ionisation_energy": 6.67, "electron_affinity": 0.94}, "bottom": {"ionisation_energy": 6.3, "electron_affinity": 0.57}, "gap": 5.73}}}, "r²SCAN+rVV10_structure": {"about": "Coordinations are Hoppe's effective ones, with their weighted bond lengths. An anion's charge is Bader's, with its hydrogens'. A face's anions are those down to 1.2 Å under its outer layer of cations.", "space_group_within_0.05_A": "P1", "its_cut_leaves_two_like_faces": false, "the_crystal": {"coordination": 6.8, "bond_A": 2.139, "bader_charge_e": 2.67, "anions": ["4 O on 3 cations at 2.11 Å, -1.33 e", "4 O on 4 cations at 2.18 Å, -1.34 e"]}, "layers_of_cations_from_the_top": {"coordination": [7.5, 6.6], "bond_A": [2.198, 2.134], "bader_charge_e": [2.71, 2.68]}, "spacings_between_them_A": [2.603], "their_changes_from_the_crystal's_percent": [2.9], "each_face's_anions_and_any_foreign_ones_inside": {"top": ["2 O on 3 cations at 2.10 Å, -1.29 e", "4 OH on 2 cations at 2.22 Å, -0.68 e"], "bottom": ["1 O on 4 cations at 2.23 Å, -1.34 e", "4 OH on 2 cations at 2.20 Å, -0.70 e"]}, "cell_A": [[5.038, 0.0, 0.0], [-0.002, 5.249, 0.0], [0.0, 0.0, 20.8]], "fractional_positions": {"H": "0.9745 0.7793 0.6642; 0.0071 0.2752 0.6639; 0.3004 0.0077 0.6248; 0.6996 0.5063 0.6229; 0.7909 0.9077 0.3763; 0.2673 0.5442 0.3723; 0.9856 0.2163 0.3502; 0.4912 0.2163 0.3358", "O": "0.0620 0.2120 0.6226; 0.9288 0.7149 0.6224; 0.4362 0.8771 0.6147; 0.5656 0.3734 0.6126; 0.0545 0.8678 0.5133; 0.9505 0.3651 0.5116; 0.5444 0.7487 0.4981; 0.4633 0.2400 0.4949; 0.9262 0.7868 0.3908; 0.0710 0.2792 0.3885; 0.4137 0.6619 0.3811; 0.5791 0.1626 0.3744", "Zr": "0.2502 0.5513 0.5635; 0.7260 0.4737 0.4375", "Hf": "0.7453 0.0498 0.5621; 0.2710 0.9646 0.4379"}}, "notes_on_the_results": {"doubts": ["By formal charges, the crystal's polarisation and any moved ions leave over 11 μC/cm² on each face. So its energy and stress include those of the field and the changed polarisation throughout it, and aren't its faces' own.", "Any faces with which it leaves its phase are passed over, so its faces needn't be those that it has at other thicknesses.", "Its polar shift is only rough, and can be off by up to 40% of the crystal's. It's taken from its middle cations' bonded anions alone, as the film is too thin or too rearranged for their whole cages.", "No barrier towards the lower film was calculated, so this one may only rest on a shoulder on the way there.", "The bare film leaves this phase, so the energy of the change from it includes that, and is only rough. "]}, "run_times": ["a crystal's r²SCAN+rVV10 relaxation in VASP, with steps from PET-MAD, 6 runs (12 to 24 atoms): 219 to 776 s each on 16 vCPUs (AMD EPYC, Intel Xeon).", "a search of the faces with the learned potential PET-MAD, 5 runs (12 to 24 atoms): 113 to 325 s each on 16 vCPUs (AMD EPYC, Intel Xeon).", "a film's r²SCAN+rVV10 relaxation in VASP, with steps from PET-MAD, 5 runs (12 atoms): 178 to 1,176 s each on 8 vCPUs (AMD EPYC, Intel Xeon).", "a film's r²SCAN+rVV10 relaxation in VASP, with steps from PET-MAD, 3 runs (24 atoms): 198 to 578 s each on 16 vCPUs (AMD EPYC).", "relaxations with the learned potential PET-MAD, 3 runs (12 to 24 atoms): 24 to 31 s each on 8 vCPUs (AMD EPYC, Intel Xeon).", "a film's single points in VASP, in r²SCAN+rVV10, r²SCAN, PBEsol and the LDA, with Bader's charges by critic2 (24 atoms): 195 s on 16 vCPUs (Intel Xeon).", "a film's one-shot HSE06 single point in VASP, after one in r²SCAN+rVV10, 2 runs (12 to 24 atoms): 110 to 137 s each on 16 vCPUs (Intel Xeon).", "a film's HSE06 single point in VASP, after one in r²SCAN+rVV10, 2 runs (12 to 24 atoms): 282 to 580 s each on 16 vCPUs (AMD EPYC).", "a crystal's single points in VASP, in r²SCAN+rVV10, r²SCAN, PBEsol and the LDA, with Bader's charges by critic2 (12 atoms): 192 s on 8 vCPUs (AMD EPYC).", "a crystal's one-shot HSE06 single point in VASP, after one in r²SCAN+rVV10, 3 runs (12 atoms): 125 to 210 s each on 8 vCPUs (AMD EPYC).", "a crystal's HSE06 single point in VASP, after one in r²SCAN+rVV10 (12 atoms): 576 s on 16 vCPUs (Intel Xeon).", "a crystal's single points in VASP, in r²SCAN+rVV10, r²SCAN, PBEsol and the LDA, with Bader's charges by critic2, 2 runs (12 atoms): 215 to 322 s each on 16 vCPUs (AMD EPYC).", "a crystal's HSE06 single point in VASP, after one in r²SCAN+rVV10, 2 runs (12 atoms): 929 to 1,308 s each on 32 vCPUs (AMD EPYC).", "a film's single points in VASP, in r²SCAN+rVV10, r²SCAN, PBEsol and the LDA, with Bader's charges by critic2 (12 atoms): 200 s on 8 vCPUs (AMD EPYC).", "a molecule's r²SCAN+rVV10 relaxation in VASP, and its single points in the other functionals (3 atoms): 457 s on 16 vCPUs (AMD EPYC)."]}